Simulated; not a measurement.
{"formula": "ZrAuZnSn", "space_group": "Pmmm", "property": "surface energy and work function", "of": {"face": "(0 1 0)", "termination": "half a plane of AuSn, with ZrZn at 2.11 Å beneath it as cut"}, "method": {"name": "r²SCAN on a slab", "program": "dft", "known_error": "In our r²SCAN tests, work functions were 0.2 eV too low on average and up to 0.7 (37 faces of 16 crystals), and five elements' mean surface energies within 21% of measurement; compounds' are untested."}, "notes": ["The surface stress is rough: in our test on one face of a metal, it went from 0.8 to 1.9 N/m with the mesh and the thickness.", "The cut leaves half of one plane on each side, and a face that ends in a whole plane can have very different values.", "The slab is bare and stoichiometric. A learned potential (PET-OMat) chose its cut and starting positions, from which r²SCAN relaxed it. A reconstruction may have been missed, and no other thickness was tried.", "The values leave out spin–orbit coupling."], "structure": {"cell": {"a": 4.132, "b": 4.213, "c": 4.354}, "sites": [["Zr", "1a", 0, 0, 0], ["Au", "1g", 0, 0.5, 0.5], ["Zn", "1d", 0.5, 0, 0.5], ["Sn", "1f", 0.5, 0.5, 0]], "relaxed_in": "r²SCAN", "starting_structure": "a calculated one from the Alexandria database", "slab": {"atoms": 32, "thickness_A": 16.9, "surface_cell": {"a": 4.35, "b": 8.26, "gamma": 90.0}}}, "values": {"surface_energy_J_per_m2": 1.43, "work_function_eV": 4.76, "tensile_surface_stress_averaged_over_directions_N_per_m": 1.3, "outer_atoms_move_out_from_slab_middle_A": {"Au": -0.41, "Sn": 0.01}}, "ground_state": {"method": "r²SCAN", "program": "dft", "energy_above_hull_meV_per_atom": 23, "magnetic_order": "none"}, "notes_on_the_results": {"notes": ["The cut breaks 11.1 Au–Sn (3.00 Å), 11.1 Au–Zn (2.95 Å), 11.1 Zn–Sn (3.03 Å), 11.1 Zr–Au (3.03 Å) and 11.1 Zr–Sn (2.95 Å) bonds per nm², for the two new faces together.", "Another cut of this face gives 1.41 J/m², as the mean of its two sides."]}, "run_times": {"this_property": ["The learned potential PET-OMat, first guess at the structure, which DFT may not use (4 atoms): 6 s on 4 vCPUs (Intel Xeon).", "The learned potential PET-OMat, screening and relaxations of candidate slabs, 3 runs (at most 112 atoms): from 22 s (1 face) to 2.3 min (12 faces) on 16 vCPUs, summing to 3.1 min.", "r²SCAN relaxation in a fixed cell, 4 runs (cell with vacuum): from 13 s (16 atoms, 81 k-points, 4 steps) to 94 s (32 atoms, 45 k-points, 6 steps) on 16 vCPUs, summing to 3.5 min.", "r²SCAN single point, 5 runs: from 12 s (8 atoms, 1,456 k-points) to 80 s (32 atoms, 91 k-points, cell with vacuum) on 16 vCPUs, summing to 3.7 min.", "r²SCAN single point, 3 runs (4 atoms): from 28 s (2,730 k-points) to 73 s (2,430 k-points) on 4 vCPUs (Intel Xeon), summing to 2.2 min.", "Together these used 2.9 vCPU-hours.", "These runs were for 4 cuts of its faces together."]}}